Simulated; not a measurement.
{"formula": "Cs3Tl2Cl9", "space_group": "R-3c", "property": "spin–orbit splittings at the band edges", "method": {"name": "r²SCAN with spin–orbit coupling", "program": "dft", "known_error": "In our tests on 11 semiconductors with no atom heavier than tellurium, r²SCAN's split-off energies were typically 5% under the measured ones (in Carrier and Wei, arXiv:cond-mat/0403409), while its gaps are usually too narrow, and its spin splittings have had only one test against measurement (Sakano et al., arXiv:1205.3005)."}, "notes": ["The bands, and so the gap, were made self-consistent with spin–orbit coupling, with no atom moved.", "The crystal has an inversion, which with time reversal keeps every level twofold, so no band's spins are split.", "Coordinates of k are in the reciprocal axes of the conventional cell.", "The remaining notes are on the crystal's structure and ground state.", "The gap of a halide in r²SCAN+rVV10 is typically 25 to 35% too narrow, by our tests."], "values": {"r²SCAN_gap_without_the_coupling_eV": 2.59, "r²SCAN_gap_with_the_coupling_eV": 2.6, "valence_top_at": "zone-boundary point k = (0, 0.5, 1)", "conduction_bottom_at": "Γ", "valence_spin_splitting_meV": 0, "valence_spin_splitting_coefficient_α_eV_Å": 0, "conduction_spin_splitting_meV": 0, "conduction_spin_splitting_coefficient_α_eV_Å": 0}, "structure": {"cell": {"a": 12.75, "c": 18.102}, "sites": [["Cs", "18e", 0.3384, 0, 0.25], ["Tl", "12c", 0, 0, 0.1474], ["Cl", "18e", 0.8422, 0, 0.25], ["Cl", "36f", 0.0036, 0.1783, 0.4134]], "relaxed_in": "r²SCAN+rVV10", "starting_structure": "a measured one from the Crystallography Open Database"}, "ground_state": {"method": "r²SCAN+rVV10", "program": "dft", "energy_above_hull_meV_per_atom": 0, "magnetic_order": "none"}, "notes_on_the_results": {"notes": ["Without the coupling, neither edge is a threefold level that lies clear of the other bands, so no split-off energy is given."]}, "run_times": {"this_property": ["r²SCAN single point (28 atoms, 3×3×3 k-mesh): 22 s on 4 vCPUs (AMD EPYC).", "r²SCAN single point (28 atoms, 50 k-points): 10 s on 16 vCPUs (AMD EPYC).", "r²SCAN single point with band energies, 2 runs (28 atoms, 3×3×3 k-mesh): 12 s (bands at 16 k-points) and 17 s (bands at 25 k-points) on 16 vCPUs (AMD EPYC).", "r²SCAN+SOC single point with band energies (28 atoms, 3×3×3 k-mesh, with a search for the band edges over many further k-points): 29 s on 16 vCPUs (AMD EPYC).", "Together these used 20 vCPU-minutes."]}}